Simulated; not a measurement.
{"formula": "YbAlAsO", "space_group": "Pmc2_1", "property": "band gap", "method": {"name": "HSE06, without phonons or spin–orbit coupling, but for the values that name the coupling", "program": "dft", "known_error": "In our tests on two compounds of divalent ytterbium, HSE06's gap without spin–orbit coupling was 0.3 and 0.85 eV narrower than the measured one."}, "notes": ["The change that spin–orbit coupling makes to the gap is from HSE06 made self-consistent with it.", "HSE06 puts ytterbium's filled 4f levels too high, so a gap that starts from them is too narrow, and far too narrow with the coupling.", "Coordinates of k are in the reciprocal axes of the conventional cell.", "The remaining notes are on the crystal's structure and ground state.", "r²SCAN binds trivalent Yb too weakly, by about 0.6 eV for each Yb atom beyond its usual error, and divalent YbCl₂ by 0.4, in our tests against measurement.", "r²SCAN puts ytterbium's filled 4f states too high, so the real gap may be much wider than r²SCAN's."], "values": {"band_gap_eV": 1.35, "gap_type": "indirect", "valence_top_at": "zone-boundary point k = (0.5, 0, 0)", "conduction_bottom_at": "Γ", "least_direct_gap_eV": 1.46, "least_direct_gap_at": "Γ", "band_gap_with_spin_orbit_eV": 0.94, "least_direct_gap_with_spin_orbit_eV": 1.0}, "structure": {"cell": {"a": 4.132, "b": 6.661, "c": 5.725}, "sites": [["Yb", "2a", 0, 0.2204, 0], ["Al", "2b", 0.5, 0.3867, 0.3863], ["As", "2a", 0, 0.2191, 0.5023], ["O", "2b", 0.5, 0.3853, 0.0619]], "relaxed_in": "r²SCAN", "starting_structure": "a calculated one from the Open Quantum Materials Database"}, "ground_state": {"method": "r²SCAN", "program": "dft", "energy_above_hull_meV_per_atom": 157, "band_gap_eV": 0.16, "band_gap_with_spin_orbit_eV": 0.0, "magnetic_order": "none"}, "notes_on_the_results": {"notes": ["The remaining notes are on the crystal's structure and ground state.", "Spin–orbit coupling takes the ground state's density of states at the Fermi level from 0.00 to 1.44 per eV per atom."]}, "run_times": {"this_property": ["HSE06 single point with band energies (8 atoms, 108 k-points, bands at 9 k-points): 2.4 min on 16 vCPUs (Intel Xeon).", "HSE06+SOC single point with band energies (8 atoms, 108 k-points, bands at 2 k-points): 9.2 min on 16 vCPUs (Intel Xeon).", "Together these used 3.1 vCPU-hours."]}}